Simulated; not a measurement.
{"reaction": "SeEt2 + NH3 → SeEt(NH2) + C2H6", "what": "Exchange of Et in diethylselenium with NH3, in the gas", "ligands": {"Et": "ethyl", "NH2": "amido"}, "about": "Each species is calculated as one uncharged molecule in vacuum, in its lowest form found, whatever its form in a real solid, liquid or vapour. Molecules are chosen to fill series, and some have never been made.", "series": ["Exchange of Et in MEt2 with NH3, in the gas", "Exchange of X in SeX2 with NH3, in the gas", "Exchange of Et in SeEt2 with a co-reactant, in the gas"], "method": {"program": "The DFT code, in Gaussian basis sets, with all electrons and scalar relativity (X2C).", "structures": "Shapes, conformers and spins were searched with the learned potential OrbMol-v2. The lowest few of each spin were then relaxed in PBE0-D3(BJ), which also gave the harmonic vibrations. That used x2c-TZVPPall on C and H, and the energies' basis on other atoms.", "energies": "Single points on those structures, each with a search for lower electronic states, in x2c-TZVPPall (quadruple zeta from K on) with added diffuse functions, and with no counterpoise correction. Open shells are unrestricted, and so is a singlet where that lowers it. Each species has the spin that is lowest in ωB97M-V, which is the main method. ωB97M(2) is a double hybrid.", "CCSD(T)": "On restricted Hartree–Fock orbitals, in x2c-TZVPPall, plus MP2's change on going to x2c-QZVPPall with added diffuse functions. Hf to Hg instead have cc-pwCVTZ-PP and cc-pwCVQZ-PP, with core potentials. The valence is correlated, with any shells just under it, and the rest is frozen. It isn't extrapolated to a complete basis.", "thermal_terms": "An ideal gas at 1 bar, of rigid rotors with PBE0-D3(BJ)'s unscaled harmonic vibrations. The entropy of modes under about 100 cm⁻¹ is damped by Grimme's formula. Only one conformer counts, so entropies and free energies of floppy molecules are rough. All the methods share these terms, and the spin–orbit shift.", "charges_and_bond_orders": "Intrinsic charges and spin populations come from the DFT code's own form of intrinsic atomic orbitals, and bond orders are Wiberg–Mayer indices in similar orbitals.", "spin_orbit_coupling": "Only degenerate radicals' first-order lowering is counted, from their PBE0 orbitals, or for a free atom from the DFT code's built-in PBE atom."}, "check_against_measurements": "This reaction counts as unchecked, as the check had too few cases like it. On 30 measured exchange enthalpies (nearly all the mean, per ligand, of replacing all of a centre's halides, methyls or hydrides with HF or water), ωB97M-V is off by a mean of 5 kJ/mol (11%), and passes the marks that were set beforehand.", "check_of_the_search": "Of 139 random reactions that were searched again, with 2.5 times the effort and other random starts, 0 of 263 species and 2 of 32 saddles came out over 4 kJ/mol lower. The largest fall in a barrier was 41 kJ/mol (13%). The reaction enthalpies moved by a mean of 0.1 kJ/mol (0.04%). That leaves out 1 whose repeat hadn't ended.", "products_less_reactants": {"enthalpy_at_298_K_kJ_per_mol": {"ωB97M-V": 38.0, "PBE0-D3(BJ)": 39.3, "r²SCAN-D4": 37.1, "ωB97M(2)": 39.0, "CCSD(T)": 42.4}, "agreement": "The 5 values agree on its sign. They span 5 kJ/mol, or 14% of ωB97M-V's.", "its_parts_kJ_per_mol": {"ωB97M-V electronic energy": 38.5, "spin–orbit shift": 0.0, "PBE0-D3(BJ) zero-point energy": 1.7, "heating to 298 K": -2.2}, "PBE0-D3(BJ)_entropy_at_298_K_J_per_mol_K": 10, "ωB97M-V_Gibbs_energy_at_1_bar_kJ_per_mol": {"298 K": 35, "500 K": 32, "700 K": 30}, "D3(BJ)_dispersion's_part_of_PBE0's_value_kJ_per_mol": 5.4}, "barrier": {"path": "One step, in the reactant's spin, in which one molecule of the co-reactant binds to the centre, and passes a hydrogen to the leaving ligand's donor atom. No other mechanism was searched, and one may be faster. Any complex of the two reactants isn't calculated here. Where a Lewis acid meets a base such as NH3 or H2O, the barrier from their complex can be higher by 100 kJ/mol or more.", "no_result": "The learned potential OrbMol-v2 found a saddle point, but neither PBE0-D3(BJ) nor ωB97M-V gave one from it that joins these reactants and products. That doesn't show that there is none."}, "species": [{"species": "SeEt2", "name": "diethylselenium", "formula": "C4H10Se", "spin": "singlet", "starts_relaxed": {"by the learned potential": 32, "by DFT, until clearly higher": 3}, "in_PBE0-D3(BJ)": {"bonds_to_the_centre": [{"ligand": "Et", "count": 2, "distances_Å": {"Se–C": 1.952}, "bond_order": 0.99, "relaxed_force_constant_N_per_m": 246, "ligand's_intrinsic_charge_e": -0.05}], "angles_degrees": {"C–Se–C": [99]}, "centre's_charge_e": {"intrinsic": 0.11, "Bader": 0.14}, "dipole_moment_D": 1.65, "highest_filled_level_eV": -5.96, "orbital_gap_eV": 5.75, "zero_point_energy_kJ_per_mol": 346.8, "entropy_at_298_K_J_per_mol_K": 358, "strongest_harmonic_infrared_bands_[cm⁻¹,km/mol]": [[1253, 25], [3043, 56], [3077, 19], [3112, 49], [3141, 40]], "atoms_Å": "Se 0.000 0.000 0.000; C 0.065 -2.285 1.816; C 0.123 -0.775 1.788; H -0.844 -2.653 1.338; H 0.084 -2.650 2.847; H 0.918 -2.728 1.299; H 1.029 -0.396 2.261; H -0.725 -0.334 2.313; C 2.866 -0.551 -0.117; C 1.557 -0.853 -0.812; H 3.047 0.524 -0.069; H 2.877 -0.938 0.903; H 3.699 -1.016 -0.651; H 1.552 -0.469 -1.833; H 1.367 -1.925 -0.867"}}, {"species": "NH3", "name": "ammonia", "formula": "H3N", "smiles": "N", "spin": "singlet"}, {"species": "SeEt(NH2)", "name": "amido(ethyl)selenium", "formula": "C2H7NSe", "spin": "singlet", "starts_relaxed": {"by the learned potential": 32, "by DFT, until clearly higher": 3}, "in_PBE0-D3(BJ)": {"bonds_to_the_centre": [{"ligand": "Et", "count": 1, "distances_Å": {"Se–C": 1.948}, "bond_order": 0.97, "relaxed_force_constant_N_per_m": 243, "ligand's_intrinsic_charge_e": -0.06}, {"ligand": "NH2", "count": 1, "distances_Å": {"Se–N": 1.856}, "bond_order": 0.97, "relaxed_force_constant_N_per_m": 277, "ligand's_intrinsic_charge_e": -0.2}], "angles_degrees": {"C–Se–N": [97]}, "centre's_charge_e": {"intrinsic": 0.26, "Bader": 0.4}, "dipole_moment_D": 0.51, "highest_filled_level_eV": -6.18, "orbital_gap_eV": 5.73, "zero_point_energy_kJ_per_mol": 243.0, "entropy_at_298_K_J_per_mol_K": 333, "strongest_harmonic_infrared_bands_[cm⁻¹,km/mol]": [[606, 40], [821, 51], [3043, 32], [3115, 19], [3642, 24]], "atoms_Å": "Se 0.000 0.000 0.000; C -2.381 0.593 1.542; C -0.910 0.287 1.698; H -2.520 1.483 0.927; H -2.908 -0.237 1.068; H -2.841 0.783 2.516; H -0.736 -0.641 2.248; H -0.379 1.087 2.213; N -0.271 1.704 -0.684; H -0.779 1.639 -1.555; H 0.625 2.135 -0.868"}}, {"species": "C2H6", "name": "ethane", "formula": "C2H6", "smiles": "CC", "spin": "singlet"}], "run_times": ["search over shapes, conformers and spins, with the learned potential OrbMol-v2, 4 runs (4 to 15 atoms): 11 to 56 s each on 4 vCPUs (AMD EPYC, Intel Xeon).", "PBE0-D3(BJ) relaxations and vibrations, in the DFT code, 4 runs (4 to 15 atoms): 7 to 179 s each on 4 vCPUs (AMD EPYC).", "single points in four functionals, with PBE0's charges and bond orders, in the DFT code, 4 runs (4 to 15 atoms): 15 to 102 s each on 4 vCPUs (AMD EPYC).", "CCSD(T) in a triple-zeta basis, and MP2 in a quadruple-zeta one, in the DFT code, 2 runs (11 to 15 atoms): 33 to 65 s each on 16 vCPUs (AMD EPYC).", "CCSD(T) in a triple-zeta basis, and MP2 in a quadruple-zeta one, in the DFT code, 2 runs (4 to 8 atoms): 3 to 8 s each on 4 vCPUs (AMD EPYC).", "search for the saddle point, with the learned potential OrbMol-v2 (19 atoms): 289 s on 4 vCPUs (Intel Xeon).", "PBE0-D3(BJ) saddle search and vibrations, in the DFT code (19 atoms): 1,260 s on 8 vCPUs (AMD EPYC).", "ωB97M-V saddle search, relaxations and vibrations, in the DFT code (19 atoms): 748 s on 16 vCPUs (AMD EPYC)."]}